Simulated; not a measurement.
{"formula": "Ta2AlC", "space_group": "P6_3/mmc", "property": "relaxed structure and ground state", "method": {"name": "AM05", "program": "VASP 6.6.1", "in_general": "The crystal is relaxed with density functional theory in VASP, a plane-wave PAW code, using AM05, a GGA functional, with spin. DFT starts from a learned potential's guess (PET-MAD or PET-OMat) where that lies near the starting structure, and from the starting structure too where the guess goes far. A few collinear magnetic orders are tried wherever a moment survives, and the relaxation keeps the starting symmetry unless such an order lowers it. All this is at 0 K, for perfectly ordered crystals, without zero-point energy, spin–orbit coupling, a Hubbard U or long-range dispersion forces. VASP gives the energies, forces and stresses, and our own optimiser moves the atoms and the cell, with the stress corrected for the finite cutoff."}, "values": {"volume_Å3_per_atom": 14.06, "density_g_per_cm3": 11.83, "band_gap_eV": 0.0, "magnetic_order": "none"}, "structure": {"cell": {"a": 3.061, "c": 13.862}, "sites": [["Ta", "4f", "1/3", "2/3", 0.5897], ["Al", "2c", "1/3", "2/3", 0.25], ["C", "2a", 0, 0, 0]], "relaxed_in": "AM05", "starting_structure": "a calculated one from the Materials Project", "before_relaxation": {"space_group": "P6_3/mmc", "cell": {"a": 3.08, "c": 13.933}, "sites": [["Ta", "4f", "1/3", "2/3", 0.5899], ["Al", "2c", "1/3", "2/3", 0.25], ["C", "2a", 0, 0, 0]]}}, "notes_on_the_results": {"notes": ["Relaxed Ta₂AlC: space group P6_3/mmc, 8 atoms in the primitive cell, 14.06 Å³ per atom, 11.83 g/cm³", "Neighbours: Ta has 3 C at 2.16 Å, 3 Al at 2.84 Å and 9 Ta (3 at 3.05 and 6 at 3.06 Å). Al has 6 Ta at 2.84 Å and 6 Al at 3.06 Å [anticuboctahedron]. C has 6 Ta at 2.16 Å [CTa₆ octahedron].", "Elemental C couldn't be calculated in AM05, so there is no formation energy.", "Magnetism: no moments. No lower state came from starting with parallel spins.", "Band gap (AM05): none, so it is a metal. The density of states at the Fermi level, averaged over about 0.1 eV, is 0.35 per eV per atom."]}, "run_times": {"this_calculation": ["VASP, AM05 single point, 4 runs (8 atoms): from 19 s (72 k-points, spin-polarised, light settings) to 24 s (507 k-points) on 16 vCPUs, summing to 86 s.", "The learned potential PET-OMat, finite-difference Hessian to precondition DFT's relaxation, 2 runs (8 atoms): 10 s each on 4 vCPUs.", "VASP, AM05 relaxation, 2 runs (8 atoms, 4 steps): 93 s (507 k-points) and 1.9 min (300 k-points) on 16 vCPUs (AMD EPYC).", "VASP, AM05 single point with band energies (8 atoms, 507 k-points, bands at 114 k-points): 42 s on 16 vCPUs (Intel Xeon).", "Together these used 90 vCPU-minutes."]}}